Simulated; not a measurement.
{"formula": "ScNi", "space_group": "Pnma", "property": "relaxed structure and formation energy", "method": {"name": "r²SCAN", "program": "dft", "known_error": "On alloys and other crystals with few anions or none in our tests, it missed measured formation enthalpies by 0.05 eV per atom and volumes by 1.5% on average. Its competing phases and elements may have used any of our builds. Put on one zero, their energies agreed within 0.13 meV per atom in nine of ten, but about one magnetic run in fifty ended in another state."}, "notes": ["A learned potential took the relaxation's first steps, and DFT finished it. No distortion of lower symmetry was looked for, except any that an order of spins or orbitals brings, so the crystal may be unstable against one.", "The hull is built from a list of measured and predicted phases of these elements, in the same method. Most of those were relaxed by a learned potential and then loosely by DFT, which in a few left the potential's cell as it was.", "In our tests the cohesive energies of 22 transition metals missed by 0.4 eV per atom on average, and a compound carries its elements' errors in proportion.", "The states at the Fermi level are averaged over about 0.1 eV.", "The formation energy is relative to hcp Sc (ferromagnetic in r²SCAN, unlike the real metal; the moments lower that metal by about 40 meV per Sc atom) and ferromagnetic fcc Ni."], "values": {"formation_energy_eV_per_atom": -0.446, "energy_above_hull_meV_per_atom": 20, "cohesive_energy_eV_per_atom": 4.79, "band_gap_eV": 0.0, "states_at_fermi_level_per_eV_per_atom": 0.7, "unenhanced_sommerfeld_coefficient_mJ_per_K2_per_mol_of_atoms": 1.64, "density_g_per_cm3": 5.28, "volume_Å3_per_atom": 16.3, "magnetic_order": "none", "dimensions_of_bonding": 3, "is_polar": false, "nearest_neighbours_Å": {"Ni–Ni": 2.53, "Sc–Ni": 2.63}, "neighbours": {"Sc": "7 Ni at 2.63 to 2.73 Å and 8 Sc (2 at 3.34, 4 at 3.36 and 2 at 3.38 Å)", "Ni": "2 Ni at 2.53 Å and 7 Sc at 2.63 to 2.73 Å"}, "lowest_mixture_of_other_formulas": [{"formula": "Sc6Ni5", "space_group": "Immm", "share_of_atoms": 0.786, "formation_energy_eV_per_atom": -0.399, "structure_is_from": "Alexandria"}, {"formula": "ScNi2", "space_group": "Fd-3m", "share_of_atoms": 0.214, "formation_energy_eV_per_atom": -0.488, "structure_is_from": "the Materials Project"}], "energy_above_that_mixture_meV_per_atom": -28}, "measured": ["Measured on ScNi (Pm-3m): formation enthalpy -89.3 kJ/mol (give or take 0.024, by direct synthesis calorimetry).", "Measured on ScNi (phase not stated): formation enthalpy -89.3 kJ/mol (298 K, high temperature calorimetry).", "Measured on ScNi (Pm-3m): volume 15.94 Å³/atom (diffraction)."], "structure": {"cell": {"a": 6.309, "b": 4.134, "c": 5}, "sites": [["Sc", "4c", 0.1815, 0.25, 0.1391], ["Ni", "4c", 0.0361, 0.25, 0.6379]], "relaxed_in": "r²SCAN", "before_relaxation": {"source": "a calculated one from the Alexandria database", "space_group": "Pnma", "cell": {"a": 6.303, "b": 4.185, "c": 5.028}, "sites": [["Sc", "4c", 0.1806, 0.25, 0.1386], ["Ni", "4c", 0.0368, 0.25, 0.6395]]}}, "notes_on_the_results": {"notes": ["The crystal lies 20 meV per atom above another structure of this formula, a measured one (COD 1523178) in space group Pm-3m. That structure has a formation energy of −0.466 eV per atom and 15.5 Å³ per atom, and is listed with 2 atoms in its primitive cell. On its own mesh of k-points, that structure's gap is zero in r²SCAN.", "The relaxed crystal is itself among the listed phases, one built by analogy with a form of LuNi.", "No lower state came from starting with parallel or opposed spins."]}, "run_times": {"relaxation_and_ground_state": ["The learned potential PET-OMat, first guess at the structure, which DFT may not use (8 atoms): 11 s on 4 vCPUs (AMD EPYC).", "r²SCAN single point, 10 runs (8 atoms): from 7 s (240 k-points, light settings) to 21 s (240 k-points, spin-polarised, light settings) on 4 vCPUs (AMD EPYC), summing to 2.2 min.", "r²SCAN single point, 2 runs (16 atoms, 144 k-points, spin-polarised, light settings): 15 to 16 s each on 16 vCPUs (AMD EPYC).", "r²SCAN relaxation (8 atoms, 300 k-points, 5 steps): 10 s on 16 vCPUs (Intel Xeon).", "r²SCAN single point with band energies (8 atoms, 336 k-points, bands at 300 k-points): 10 s on 16 vCPUs (AMD EPYC).", "Together these used 23 vCPU-minutes."]}}